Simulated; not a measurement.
{"formula": "Hf3ZrBN3", "space_group": "Pm-3m", "property": "plasma frequency and Fermi velocity", "method": {"name": "r²SCAN", "program": "The DFT code and BoltzTraP2 26.3.1", "known_error": "In our tests on 28 metals, its plasma frequencies missed the measured ones by 13% in the median and were mostly too high, most of all in the magnets Fe and FeSn, at 1.7 and 2.6 times the measured."}, "notes": ["BoltzTraP2 interpolated the bands from 91 irreducible k-points. The sums over the Fermi surface are at 300 K, without spin–orbit coupling. The plasma frequency is Drude's, unscreened. All electrons are taken to have one mean free path λ, which isn't calculated. Correlations that make electrons heavier are left out."], "structure": {"cell": {"a": 4.608}, "sites": [["Hf", "3c", 0, 0.5, 0.5], ["Zr", "1a", 0, 0, 0], ["B", "1b", 0.5, 0.5, 0.5], ["N", "3d", 0.5, 0, 0]], "relaxed_in": "r²SCAN", "starting_structure": "a calculated one, made by putting other elements into a structure from the Materials Project or the Crystallography Open Database and relaxing it with the learned potential PET-OMat"}, "values": {"plasma_frequency_eV": 5.66, "rms_fermi_velocity_1e5_m_per_s": 7.5, "resistivity_times_mean_free_path_1e-16_ohm_m2": 12.1}, "ground_state": {"method": "r²SCAN", "program": "dft", "energy_above_hull_meV_per_atom": 8, "magnetic_order": "none"}, "notes_on_the_results": {"notes": ["On their own k-mesh, these sums have 0.27 states per eV and atom at the Fermi level."]}, "run_times": {"this_property": ["r²SCAN single point with band energies, 2 runs (8 atoms, 500 k-points): 11 s (bands at 40 k-points) and 14 s (bands at 91 k-points) on 4 vCPUs (AMD EPYC).", "r²SCAN single point with band energies (8 atoms, 500 k-points, bands at 320 k-points): 8 s on 16 vCPUs (AMD EPYC).", "BoltzTraP2, band interpolation and Boltzmann transport, 2 runs (8 atoms, 4 bands): 12 s (91 irreducible k-points) and 14 s (40 irreducible k-points) on 4 vCPUs (Intel Xeon).", "Together these used 5.5 vCPU-minutes."]}}